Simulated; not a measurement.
{"formula": "Rb2CoF6", "space_group": "Fm-3m", "property": "Bader charges", "method": {"name": "r²SCAN+U (U = 2.3 eV on Co), with Bader's analysis of the density", "program": "our DFT code", "known_error": "In our tests on over 100 crystals, our DFT code's and VASP's mean charges of an element differed by 0.01 e in the median, and by about 0.3 e at most, in perchlorates, where our DFT code's match a calculation with all the electrons."}, "notes": ["A Bader charge is not an oxidation state: in a salt it's usually smaller, and in an alloy it also counts how the atoms share the space.", "Our own script averages the atoms' charges, and gives any maximum of the density on a bond between two like atoms of a non-metal or metalloid to those atoms.", "The remaining notes are on the crystal's structure and ground state.", "In our tests on five chlorides and bromides, the gap in r²SCAN with a U was up to 1.5 eV too narrow. We have tested no fluoride, whose gap may be several eV too narrow.", "r²SCAN+U can choose the wrong magnetic order, or give one to a crystal that really has none.", "With a U, an order of the d orbitals can distort a crystal far more than it really does."], "caution": "The crystal's structure or ground state is in some doubt; see the notes after the results.", "values": {"mean_charges_e": {"Rb": 0.93, "Co": 1.98, "F": -0.64}, "mean_basin_volumes_Å3": {"Rb": 24.6, "Co": 6.1, "F": 15.1}}, "structure": {"cell": {"a": 8.422}, "sites": [["Rb", "8c", 0.25, 0.25, 0.25], ["Co", "4a", 0, 0, 0], ["F", "24e", 0.2125, 0, 0]], "relaxed_in": "r²SCAN+U (U = 2.3 eV on Co)", "starting_structure": "a calculated one from the Materials Project"}, "ground_state": {"method": "r²SCAN+U", "program": "our DFT code", "energy_above_hull_meV_per_atom": 0, "magnetic_order": "ferromagnetic", "kind_of_order_is_decided_in_this_method": false}, "notes_on_the_results": {"notes": ["The basins leave out 3% of the cell, where the density is under 0.001 electrons per bohr³.", "The remaining notes are on the crystal's structure and ground state.", "The crystal's relaxation began in space group I4/mmm with 9 atoms in the primitive cell, and ended within 0.03 Å of the higher symmetry of space group Fm-3m.", "The magnetic order is undecided, since the lowest states are too close to rank with confidence."]}, "run_times": {"this_property": ["Our DFT code, r²SCAN+U single point with Bader charges (9 atoms, 320 k-points, spin-polarised): 27 s on 4 vCPUs (AMD EPYC)."]}}